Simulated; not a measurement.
{"material": "amorphous Lu₀.₈Hf₀.₂O₁.₆ on GaN", "family": "amorphous insulators on GaN and silicon carbide", "design": {"channel": "GaN", "host": "Lu", "guest": "Hf", "share": 0.2, "nitrogen": 0}, "what": "one periodic stack of amorphous Lu₀.₈Hf₀.₂O₁.₆ and GaN(0001), with two interfaces", "formula": "Ga120Hf8Lu32H18N120O73", "method": "Quenched from the melt with the learned potential PET-MAD, and partly relaxed in r²SCAN with the channel's inner planes held. The barriers use this stack's line-up, HSE06 edges for the channel, and dielectric-dependent PBE0 edges for the vibrating glass. The channel is two mirrored halves, whose backs are capped with hydrogen and face each other across a gap.", "check_against_measurements": {"summary": "Barriers for holes were compared with 18 photoemission values from three groups, mostly of simple oxides on GaN. A change of insulator within one group's values was 0.63 eV off, against 1.03 eV for predicting no change, but among the metal oxides alone it was hardly better than predicting no change. Barriers for electrons failed the same check (1.6 eV off, no better than no change), and oxynitrides, the interface's own dipole and the other properties are unchecked.", "properties": {"barrier for holes": {"bar": "missed, with an error in a change of 0.63 eV, where 0.5 was allowed and predicting no change gives 1.03", "least_change_taken_as_resolved": "0.65 eV"}}, "failed": {"barrier for electrons": "an error in a change of 1.63 eV, against a bar of 0.50 and 1.60 for predicting no change"}}, "caveats": ["The hybrid's gaps of these glasses can miss those of real films by about 2 eV either way. Silica's is 9.9 eV against a measured 8.9 (Afanas'ev and Stesmans, 2000), and MgO's barriers on GaN are 2.3 eV for holes and 0.1 for electrons, against a measured 1.2 and 2.8 (Supardan and colleagues, 2019)."], "caution": "Some of these results are doubtful; see the notes after them.", "quench_ps": 13.8, "barriers_ev": {"electrons": 1.225, "holes": 1.435}, "r2scan_gap_at_one_k_point_ev": 2.299, "largest_force_left_ev_angstrom": 0.058, "structure_from_learned_potential": {"lattice_angstrom": [[9.567, 5.524, 0.0], [-9.567, 5.524, 0.0], [0.0, 0.0, 45.123]], "sites_fractional": [["Ga", 0.9919, 0.4954, 0.622], ["Ga", 0.1638, 0.8303, 0.623], ["Ga", 0.9987, 0.0003, 0.6221], ["Ga", 0.1641, 0.3329, 0.6228], ["Ga", 0.3286, 0.6643, 0.6224], ["Ga", 0.3292, 0.1653, 0.622], ["Ga", 0.4929, 0.5, 0.6199], ["Ga", 0.665, 0.8325, 0.6227], ["Ga", 0.4991, 0.0002, 0.6224], ["Ga", 0.6635, 0.3294, 0.6194], ["Ga", 0.8324, 0.6681, 0.6195], ["Ga", 0.8309, 0.1659, 0.6219], ["N", 0.1627, 0.6647, 0.6082], ["N", 0.3308, 0.9977, 0.6085], ["N", 0.1637, 0.1663, 0.6077], ["N", 0.3268, 0.4994, 0.6071], ["N", 0.4964, 0.8317, 0.6086], ["N", 0.4955, 0.3316, 0.6075], ["N", 0.6634, 0.6669, 0.6071], ["N", 0.8321, 0.9991, 0.608], ["N", 0.6642, 0.1636, 0.6069], ["N", 0.8281, 0.4987, 0.6065], ["N", 0.0011, 0.8353, 0.6078], ["N", 0.9976, 0.3308, 0.608], ["Ga", 0.1663, 0.6666, 0.5647], ["Ga", 0.333, 0.9995, 0.5648], ["Ga", 0.1662, 0.1668, 0.5645], ["Ga", 0.3318, 0.4999, 0.564], ["Ga", 0.4995, 0.833, 0.5648], ["Ga", 0.4991, 0.3328, 0.564], ["Ga", 0.6663, 0.6671, 0.564], ["Ga", 0.8333, 0.9998, 0.5646], ["Ga", 0.6664, 0.1657, 0.5639], ["Ga", 0.8331, 0.4999, 0.5637], ["Ga", 0.001, 0.8343, 0.5642], ["Ga", 0.0, 0.3329, 0.5646], ["N", 0.0, 0.5, 0.5501], ["N", 0.1667, 0.8333, 0.5501], ["N", 0.0, 0.0, 0.5501], ["N", 0.1667, 0.3333, 0.5501], ["N", 0.3333, 0.6667, 0.5501], ["N", 0.3333, 0.1667, 0.5501], ["N", 0.5, 0.5, 0.5501], ["N", 0.6667, 0.8333, 0.5501], ["N", 0.5, 0.0, 0.5501], ["N", 0.6667, 0.3333, 0.5501], ["N", 0.8333, 0.6667, 0.5501], ["N", 0.8333, 0.1667, 0.5501], ["Ga", 0.0, 0.5, 0.5067], ["Ga", 0.1667, 0.8333, 0.5067], ["Ga", 0.0, 0.0, 0.5067], ["Ga", 0.1667, 0.3333, 0.5067], ["Ga", 0.3333, 0.6667, 0.5067], ["Ga", 0.3333, 0.1667, 0.5067], ["Ga", 0.5, 0.5, 0.5067], ["Ga", 0.6667, 0.8333, 0.5067], ["Ga", 0.5, 0.0, 0.5067], ["Ga", 0.6667, 0.3333, 0.5067], ["Ga", 0.8333, 0.6667, 0.5067], ["Ga", 0.8333, 0.1667, 0.5067], ["N", 0.1667, 0.6667, 0.4925], ["N", 0.3333, 1.0, 0.4925], ["N", 0.1667, 0.1667, 0.4925], ["N", 0.3333, 0.5, 0.4925], ["N", 0.5, 0.8333, 0.4925], ["N", 0.5, 0.3333, 0.4925], ["N", 0.6667, 0.6667, 0.4925], ["N", 0.8333, 1.0, 0.4925], ["N", 0.6667, 0.1667, 0.4925], ["N", 0.8333, 0.5, 0.4925], ["N", 0.0, 0.8333, 0.4925], ["N", 1.0, 0.3333, 0.4925], ["Ga", 0.1667, 0.6667, 0.4491], ["Ga", 0.3333, 1.0, 0.4491], ["Ga", 0.1667, 0.1667, 0.4491], ["Ga", 0.3333, 0.5, 0.4491], ["Ga", 0.5, 0.8333, 0.4491], ["Ga", 0.5, 0.3333, 0.4491], ["Ga", 0.6667, 0.6667, 0.4491], ["Ga", 0.8333, 1.0, 0.4491], ["Ga", 0.6667, 0.1667, 0.4491], ["Ga", 0.8333, 0.5, 0.4491], ["Ga", 0.0, 0.8333, 0.4491], ["Ga", 1.0, 0.3333, 0.4491], ["N", 0.0, 0.5, 0.4349], ["N", 0.1667, 0.8333, 0.4349], ["N", 0.0, 0.0, 0.4349], ["N", 0.1667, 0.3333, 0.4349], ["N", 0.3333, 0.6667, 0.4349], ["N", 0.3333, 0.1667, 0.4349], ["N", 0.5, 0.5, 0.4349], ["N", 0.6667, 0.8333, 0.4349], ["N", 0.5, 0.0, 0.4349], ["N", 0.6667, 0.3333, 0.4349], ["N", 0.8333, 0.6667, 0.4349], ["N", 0.8333, 0.1667, 0.4349], ["Ga", 0.0, 0.5, 0.3916], ["Ga", 0.1667, 0.8333, 0.3916], ["Ga", 0.0, 0.0, 0.3916], ["Ga", 0.1667, 0.3333, 0.3916], ["Ga", 0.3333, 0.6667, 0.3916], ["Ga", 0.3333, 0.1667, 0.3916], ["Ga", 0.5, 0.5, 0.3916], ["Ga", 0.6667, 0.8333, 0.3916], ["Ga", 0.5, 0.0, 0.3916], ["Ga", 0.6667, 0.3333, 0.3916], ["Ga", 0.8333, 0.6667, 0.3916], ["Ga", 0.8333, 0.1667, 0.3916], ["N", 0.1667, 0.6667, 0.3774], ["N", 0.3333, 1.0, 0.3774], ["N", 0.1667, 0.1667, 0.3774], ["N", 0.3333, 0.5, 0.3774], ["N", 0.5, 0.8333, 0.3774], ["N", 0.5, 0.3333, 0.3774], ["N", 0.6667, 0.6667, 0.3774], ["N", 0.8333, 1.0, 0.3774], ["N", 0.6667, 0.1667, 0.3774], ["N", 0.8333, 0.5, 0.3774], ["N", 0.0, 0.8333, 0.3774], ["N", 1.0, 0.3333, 0.3774], ["H", 0.3333, 1.0, 0.3548], ["H", 0.1667, 0.1667, 0.3548], ["H", 0.3333, 0.5, 0.3548], ["H", 0.5, 0.8333, 0.3548], ["H", 0.6667, 0.6667, 0.3548], ["H", 0.6667, 0.1667, 0.3548], ["H", 0.8333, 0.5, 0.3548], ["H", 0.0, 0.8333, 0.3548], ["H", 1.0, 0.3333, 0.3548], ["Ga", 0.0003, 0.5035, 0.9996], ["Ga", 0.1705, 0.8408, 0.0013], ["Ga", 0.0024, 0.0063, 0.9987], ["Ga", 0.1692, 0.3396, 0.0], ["Ga", 0.3361, 0.6701, 0.0027], ["Ga", 0.3361, 0.1702, 0.9988], ["Ga", 0.5, 0.5008, 0.9989], ["Ga", 0.6674, 0.8362, 0.0013], ["Ga", 0.5058, 0.0062, 0.0001], ["Ga", 0.6674, 0.3372, 0.9991], ["Ga", 0.8379, 0.6769, 0.9999], ["Ga", 0.837, 0.1716, 0.9986], ["N", 0.1664, 0.6712, 0.0142], ["N", 0.3376, 0.0053, 0.0142], ["N", 0.1693, 0.1704, 0.0133], ["N", 0.336, 0.5026, 0.0152], ["N", 0.5029, 0.8398, 0.0151], ["N", 0.5009, 0.3354, 0.0136], ["N", 0.6674, 0.6679, 0.0139], ["N", 0.8361, 0.0052, 0.0136], ["N", 0.6724, 0.1729, 0.0138], ["N", 0.8345, 0.5064, 0.0134], ["N", 0.0043, 0.8413, 0.0143], ["N", 0.0005, 0.3373, 0.0139], ["Ga", 0.1661, 0.6669, 0.0577], ["Ga", 0.3343, 0.0012, 0.0575], ["Ga", 0.1672, 0.1669, 0.0569], ["Ga", 0.3339, 0.4997, 0.0579], ["Ga", 0.5007, 0.8347, 0.058], ["Ga", 0.5001, 0.3336, 0.0571], ["Ga", 0.6664, 0.6661, 0.0573], ["Ga", 0.8342, 0.0012, 0.0572], ["Ga", 0.668, 0.1678, 0.0572], ["Ga", 0.8334, 0.5007, 0.057], ["Ga", 0.0004, 0.8345, 0.0576], ["Ga", 0.9999, 0.3336, 0.0572], ["N", 0.0, 0.5, 0.0717], ["N", 0.1667, 0.8333, 0.0717], ["N", 0.0, 0.0, 0.0717], ["N", 0.1667, 0.3333, 0.0717], ["N", 0.3333, 0.6667, 0.0717], ["N", 0.3333, 0.1667, 0.0717], ["N", 0.5, 0.5, 0.0717], ["N", 0.6667, 0.8333, 0.0717], ["N", 0.5, 0.0, 0.0717], ["N", 0.6667, 0.3333, 0.0717], ["N", 0.8333, 0.6667, 0.0717], ["N", 0.8333, 0.1667, 0.0717], ["Ga", 0.0, 0.5, 0.1151], ["Ga", 0.1667, 0.8333, 0.1151], ["Ga", 0.0, 0.0, 0.1151], ["Ga", 0.1667, 0.3333, 0.1151], ["Ga", 0.3333, 0.6667, 0.1151], ["Ga", 0.3333, 0.1667, 0.1151], ["Ga", 0.5, 0.5, 0.1151], ["Ga", 0.6667, 0.8333, 0.1151], ["Ga", 0.5, 0.0, 0.1151], ["Ga", 0.6667, 0.3333, 0.1151], ["Ga", 0.8333, 0.6667, 0.1151], ["Ga", 0.8333, 0.1667, 0.1151], ["N", 0.1667, 0.6667, 0.1293], ["N", 0.3333, 1.0, 0.1293], ["N", 0.1667, 0.1667, 0.1293], ["N", 0.3333, 0.5, 0.1293], ["N", 0.5, 0.8333, 0.1293], ["N", 0.5, 0.3333, 0.1293], ["N", 0.6667, 0.6667, 0.1293], ["N", 0.8333, 1.0, 0.1293], ["N", 0.6667, 0.1667, 0.1293], ["N", 0.8333, 0.5, 0.1293], ["N", 0.0, 0.8333, 0.1293], ["N", 1.0, 0.3333, 0.1293], ["Ga", 0.1667, 0.6667, 0.1727], ["Ga", 0.3333, 1.0, 0.1727], ["Ga", 0.1667, 0.1667, 0.1727], ["Ga", 0.3333, 0.5, 0.1727], ["Ga", 0.5, 0.8333, 0.1727], ["Ga", 0.5, 0.3333, 0.1727], ["Ga", 0.6667, 0.6667, 0.1727], ["Ga", 0.8333, 1.0, 0.1727], ["Ga", 0.6667, 0.1667, 0.1727], ["Ga", 0.8333, 0.5, 0.1727], ["Ga", 0.0, 0.8333, 0.1727], ["Ga", 1.0, 0.3333, 0.1727], ["N", 0.0, 0.5, 0.1869], ["N", 0.1667, 0.8333, 0.1869], ["N", 0.0, 0.0, 0.1869], ["N", 0.1667, 0.3333, 0.1869], ["N", 0.3333, 0.6667, 0.1869], ["N", 0.3333, 0.1667, 0.1869], ["N", 0.5, 0.5, 0.1869], ["N", 0.6667, 0.8333, 0.1869], ["N", 0.5, 0.0, 0.1869], ["N", 0.6667, 0.3333, 0.1869], ["N", 0.8333, 0.6667, 0.1869], ["N", 0.8333, 0.1667, 0.1869], ["Ga", 0.0, 0.5, 0.2302], ["Ga", 0.1667, 0.8333, 0.2302], ["Ga", 0.0, 0.0, 0.2302], ["Ga", 0.1667, 0.3333, 0.2302], ["Ga", 0.3333, 0.6667, 0.2302], ["Ga", 0.3333, 0.1667, 0.2302], ["Ga", 0.5, 0.5, 0.2302], ["Ga", 0.6667, 0.8333, 0.2302], ["Ga", 0.5, 0.0, 0.2302], ["Ga", 0.6667, 0.3333, 0.2302], ["Ga", 0.8333, 0.6667, 0.2302], ["Ga", 0.8333, 0.1667, 0.2302], ["N", 0.1667, 0.6667, 0.2444], ["N", 0.3333, 1.0, 0.2444], ["N", 0.1667, 0.1667, 0.2444], ["N", 0.3333, 0.5, 0.2444], ["N", 0.5, 0.8333, 0.2444], ["N", 0.5, 0.3333, 0.2444], ["N", 0.6667, 0.6667, 0.2444], ["N", 0.8333, 1.0, 0.2444], ["N", 0.6667, 0.1667, 0.2444], ["N", 0.8333, 0.5, 0.2444], ["N", 0.0, 0.8333, 0.2444], ["N", 1.0, 0.3333, 0.2444], ["H", 0.3333, 1.0, 0.267], ["H", 0.1667, 0.1667, 0.267], ["H", 0.3333, 0.5, 0.267], ["H", 0.5, 0.8333, 0.267], ["H", 0.6667, 0.6667, 0.267], ["H", 0.6667, 0.1667, 0.267], ["H", 0.8333, 0.5, 0.267], ["H", 0.0, 0.8333, 0.267], ["H", 1.0, 0.3333, 0.267], ["O", 0.5103, 0.6811, 0.7183], ["Lu", 0.9303, 0.5707, 0.8703], ["O", 0.0037, 0.6658, 0.7201], ["Lu", 0.6569, 0.4988, 0.677], ["O", 0.1166, 0.254, 0.9019], ["Lu", 0.1261, 0.6155, 0.688], ["O", 0.6308, 0.9451, 0.7782], ["O", 0.6556, 0.4711, 0.7212], ["O", 0.9908, 0.9961, 0.9573], ["O", 0.4849, 0.4941, 0.958], ["O", 0.5053, 0.1584, 0.7161], ["O", 0.9984, 0.0016, 0.6644], ["Lu", 0.4564, 0.8241, 0.8125], ["O", 0.3719, 0.2578, 0.8909], ["O", 0.3229, 0.6587, 0.6646], ["O", 0.6213, 0.7971, 0.8997], ["Lu", 0.1094, 0.0933, 0.8767], ["Lu", 0.4969, 0.8272, 0.6897], ["O", 0.8411, 0.1701, 0.956], ["O", 0.8315, 0.8635, 0.787], ["O", 0.0013, 0.5088, 0.9583], ["Lu", 0.8281, 0.4711, 0.7419], ["O", 0.0847, 0.5008, 0.8534], ["O", 0.0263, 0.1404, 0.7764], ["O", 0.3473, 0.4278, 0.8405], ["Lu", 0.1836, 0.2367, 0.8102], ["O", 0.9988, 0.1027, 0.8393], ["O", 0.2011, 0.6875, 0.8053], ["Hf", 0.5293, 0.9148, 0.8814], ["O", 0.4101, 0.5128, 0.9005], ["O", 0.3243, 0.3151, 0.7159], ["O", 0.3842, 0.3284, 0.7849], ["O", 0.5022, 0.0101, 0.6642], ["Lu", 0.3291, 0.9995, 0.6905], ["Lu", 0.1795, 0.7384, 0.7579], ["Hf", 0.6874, 0.1951, 0.6896], ["O", 0.1833, 0.8622, 0.9584], ["O", 0.3383, 0.1649, 0.957], ["O", 0.8516, 0.3814, 0.9056], ["Lu", 0.6877, 0.1969, 0.9291], ["O", 0.6533, 0.6239, 0.8371], ["Hf", 0.1691, 0.1743, 0.6895], ["Lu", 0.0208, 0.3448, 0.9287], ["O", 0.3388, 0.6748, 0.9627], ["O", 0.6757, 0.3462, 0.9583], ["O", 0.8299, 0.6737, 0.6605], ["O", 0.4875, 0.503, 0.6606], ["Lu", 0.8191, 0.5234, 0.9345], ["O", 0.4238, 0.9575, 0.8455], ["Lu", 0.3111, 0.3217, 0.9316], ["Lu", 0.0422, 0.3283, 0.7468], ["Lu", 0.3485, 0.5023, 0.6948], ["O", 0.1527, 0.9975, 0.7152], ["O", 0.6556, 0.3201, 0.661], ["Lu", 0.8328, 0.0487, 0.8084], ["O", 0.6563, 0.0143, 0.7138], ["O", 0.6638, 0.5695, 0.7773], ["O", 0.7166, 0.0579, 0.9006], ["Hf", 0.046, 0.4759, 0.8094], ["O", 0.8368, 0.3112, 0.7198], ["O", 0.0153, 0.6905, 0.9108], ["O", 0.7421, 0.566, 0.8919], ["O", 0.3738, 0.8415, 0.9127], ["Lu", 0.7545, 0.8062, 0.8663], ["O", 0.8653, 0.261, 0.8079], ["O", 0.1762, 0.4987, 0.7191], ["O", 0.0607, 0.8256, 0.78], ["O", 0.1571, 0.8194, 0.6652], ["O", 0.1815, 0.3287, 0.6638], ["Lu", 0.8513, 0.6945, 0.8058], ["O", 0.841, 0.8518, 0.7226], ["Lu", 0.5318, 0.0333, 0.7522], ["O", 0.8671, 0.707, 0.9588], ["O", 0.9199, 0.9176, 0.8994], ["Lu", 0.6488, 0.7637, 0.7561], ["Hf", 0.3595, 0.0183, 0.9329], ["O", 0.81, 0.1561, 0.663], ["Lu", 0.7028, 0.3053, 0.8117], ["O", 0.5686, 0.3193, 0.8428], ["Hf", 0.2712, 0.525, 0.8708], ["Lu", 0.8286, 0.003, 0.6909], ["Lu", 0.5378, 0.4568, 0.8735], ["Lu", 0.193, 0.8767, 0.8204], ["O", 0.9877, 0.769, 0.8444], ["O", 0.2331, 0.081, 0.8355], ["O", 0.1801, 0.5312, 0.9083], ["Lu", 0.8032, 0.9768, 0.9318], ["O", 0.4015, 0.7134, 0.8577], ["O", 0.0117, 0.1548, 0.7166], ["O", 0.304, 0.144, 0.6626], ["O", 0.1571, 0.4021, 0.7912], ["O", 0.5151, 0.0369, 0.9595], ["Lu", 0.006, 0.9672, 0.754], ["Hf", 0.02, 0.8608, 0.9314], ["Lu", 0.4911, 0.6685, 0.9364], ["O", 0.6664, 0.8465, 0.6632], ["O", 0.6599, 0.8304, 0.9607], ["Lu", 0.4145, 0.1367, 0.8616], ["O", 0.4724, 0.661, 0.7881], ["O", 0.866, 0.5071, 0.8199], ["Lu", 0.9787, 0.8106, 0.691], ["O", 0.3603, 0.9273, 0.7822], ["O", 0.3413, 0.8472, 0.721], ["O", 0.6341, 0.2705, 0.7681], ["O", 0.0057, 0.5075, 0.7662], ["O", 0.1939, 0.9859, 0.9057], ["Hf", 0.4958, 0.5149, 0.8055], ["O", 0.5067, 0.1026, 0.9002], ["Lu", 0.1865, 0.6812, 0.936], ["O", 0.9719, 0.4861, 0.6613], ["O", 0.6661, 0.9168, 0.8425], ["O", 0.1653, 0.3414, 0.9598], ["Lu", 0.4828, 0.3161, 0.7446]]}, "structure_after_r2scan": {"lattice_angstrom": [[9.567, 5.524, 0.0], [-9.567, 5.524, 0.0], [0.0, 0.0, 45.123]], "sites_fractional": [["Ga", 0.9918, 0.4951, 0.622], ["Ga", 0.1627, 0.8303, 0.6224], ["Ga", 0.9978, 0.0009, 0.6221], ["Ga", 0.1636, 0.3327, 0.6233], ["Ga", 0.3276, 0.6635, 0.6223], ["Ga", 0.3279, 0.165, 0.6223], ["Ga", 0.4917, 0.5001, 0.6204], ["Ga", 0.6649, 0.8328, 0.6226], ["Ga", 0.498, 0.0003, 0.6222], ["Ga", 0.663, 0.3304, 0.6202], ["Ga", 0.8303, 0.6663, 0.62], ["Ga", 0.8302, 0.1664, 0.6223], ["N", 0.1621, 0.6646, 0.608], ["N", 0.3298, 0.9981, 0.6083], ["N", 0.1631, 0.1666, 0.6078], ["N", 0.3261, 0.4988, 0.6072], ["N", 0.4959, 0.8315, 0.6085], ["N", 0.495, 0.3319, 0.6079], ["N", 0.6625, 0.6664, 0.6072], ["N", 0.8315, 0.0001, 0.608], ["N", 0.6638, 0.1649, 0.6073], ["N", 0.8277, 0.4983, 0.6067], ["N", 0.9987, 0.8345, 0.608], ["N", 0.9972, 0.3305, 0.6081], ["Ga", 0.1663, 0.6665, 0.5647], ["Ga", 0.3329, 0.9997, 0.5647], ["Ga", 0.1662, 0.167, 0.5646], ["Ga", 0.3317, 0.4997, 0.5642], ["Ga", 0.4994, 0.833, 0.5649], ["Ga", 0.4991, 0.3329, 0.5644], ["Ga", 0.6661, 0.6671, 0.5642], ["Ga", 0.8333, 0.0002, 0.5647], ["Ga", 0.6665, 0.1661, 0.5641], ["Ga", 0.833, 0.4998, 0.5639], ["Ga", 0.0005, 0.8341, 0.5644], ["Ga", 0.0, 0.3328, 0.5648], ["N", 0.0, 0.5, 0.5501], ["N", 0.1667, 0.8333, 0.5501], ["N", 0.0, 0.0, 0.5501], ["N", 0.1667, 0.3333, 0.5501], ["N", 0.3333, 0.6667, 0.5501], ["N", 0.3333, 0.1667, 0.5501], ["N", 0.5, 0.5, 0.5501], ["N", 0.6667, 0.8333, 0.5501], ["N", 0.5, 0.0, 0.5501], ["N", 0.6667, 0.3333, 0.5501], ["N", 0.8333, 0.6667, 0.5501], ["N", 0.8333, 0.1667, 0.5501], ["Ga", 0.0, 0.5, 0.5067], ["Ga", 0.1667, 0.8333, 0.5067], ["Ga", 0.0, 0.0, 0.5067], ["Ga", 0.1667, 0.3333, 0.5067], ["Ga", 0.3333, 0.6667, 0.5067], ["Ga", 0.3333, 0.1667, 0.5067], ["Ga", 0.5, 0.5, 0.5067], ["Ga", 0.6667, 0.8333, 0.5067], ["Ga", 0.5, 0.0, 0.5067], ["Ga", 0.6667, 0.3333, 0.5067], ["Ga", 0.8333, 0.6667, 0.5067], ["Ga", 0.8333, 0.1667, 0.5067], ["N", 0.1667, 0.6667, 0.4925], ["N", 0.3333, 1.0, 0.4925], ["N", 0.1667, 0.1667, 0.4925], ["N", 0.3333, 0.5, 0.4925], ["N", 0.5, 0.8333, 0.4925], ["N", 0.5, 0.3333, 0.4925], ["N", 0.6667, 0.6667, 0.4925], ["N", 0.8333, 1.0, 0.4925], ["N", 0.6667, 0.1667, 0.4925], ["N", 0.8333, 0.5, 0.4925], ["N", 0.0, 0.8333, 0.4925], ["N", 1.0, 0.3333, 0.4925], ["Ga", 0.1667, 0.6667, 0.4491], ["Ga", 0.3333, 1.0, 0.4491], ["Ga", 0.1667, 0.1667, 0.4491], ["Ga", 0.3333, 0.5, 0.4491], ["Ga", 0.5, 0.8333, 0.4491], ["Ga", 0.5, 0.3333, 0.4491], ["Ga", 0.6667, 0.6667, 0.4491], ["Ga", 0.8333, 1.0, 0.4491], ["Ga", 0.6667, 0.1667, 0.4491], ["Ga", 0.8333, 0.5, 0.4491], ["Ga", 0.0, 0.8333, 0.4491], ["Ga", 1.0, 0.3333, 0.4491], ["N", 0.0, 0.5, 0.4349], ["N", 0.1667, 0.8333, 0.4349], ["N", 0.0, 0.0, 0.4349], ["N", 0.1667, 0.3333, 0.4349], ["N", 0.3333, 0.6667, 0.4349], ["N", 0.3333, 0.1667, 0.4349], ["N", 0.5, 0.5, 0.4349], ["N", 0.6667, 0.8333, 0.4349], ["N", 0.5, 0.0, 0.4349], ["N", 0.6667, 0.3333, 0.4349], ["N", 0.8333, 0.6667, 0.4349], ["N", 0.8333, 0.1667, 0.4349], ["Ga", 0.0, 0.5, 0.3916], ["Ga", 0.1667, 0.8333, 0.3916], ["Ga", 0.0, 0.0, 0.3916], ["Ga", 0.1667, 0.3333, 0.3916], ["Ga", 0.3333, 0.6667, 0.3916], ["Ga", 0.3333, 0.1667, 0.3916], ["Ga", 0.5, 0.5, 0.3916], ["Ga", 0.6667, 0.8333, 0.3916], ["Ga", 0.5, 0.0, 0.3916], ["Ga", 0.6667, 0.3333, 0.3916], ["Ga", 0.8333, 0.6667, 0.3916], ["Ga", 0.8333, 0.1667, 0.3916], ["N", 0.1667, 0.6667, 0.3774], ["N", 0.3333, 1.0, 0.3774], ["N", 0.1667, 0.1667, 0.3774], ["N", 0.3333, 0.5, 0.3774], ["N", 0.5, 0.8333, 0.3774], ["N", 0.5, 0.3333, 0.3774], ["N", 0.6667, 0.6667, 0.3774], ["N", 0.8333, 1.0, 0.3774], ["N", 0.6667, 0.1667, 0.3774], ["N", 0.8333, 0.5, 0.3774], ["N", 0.0, 0.8333, 0.3774], ["N", 1.0, 0.3333, 0.3774], ["H", 0.3333, 1.0, 0.3548], ["H", 0.1667, 0.1667, 0.3548], ["H", 0.3333, 0.5, 0.3548], ["H", 0.5, 0.8333, 0.3548], ["H", 0.6667, 0.6667, 0.3548], ["H", 0.6667, 0.1667, 0.3548], ["H", 0.8333, 0.5, 0.3548], ["H", 0.0, 0.8333, 0.3548], ["H", 1.0, 0.3333, 0.3548], ["Ga", 0.0031, 0.4992, 1.0], ["Ga", 0.1732, 0.8387, 0.0012], ["Ga", 0.0036, 0.0027, 0.9988], ["Ga", 0.172, 0.3355, 0.9995], ["Ga", 0.338, 0.6671, 0.0032], ["Ga", 0.3377, 0.1664, 0.999], ["Ga", 0.5016, 0.4978, 0.9991], ["Ga", 0.6678, 0.832, 0.0015], ["Ga", 0.5074, 0.004, 0.9995], ["Ga", 0.6688, 0.3329, 0.999], ["Ga", 0.8395, 0.6733, 0.0001], ["Ga", 0.8386, 0.1677, 0.998], ["N", 0.1682, 0.6688, 0.0143], ["N", 0.34, 0.0026, 0.0143], ["N", 0.1708, 0.1668, 0.0134], ["N", 0.3372, 0.499, 0.0152], ["N", 0.5044, 0.8379, 0.0151], ["N", 0.5029, 0.3324, 0.0136], ["N", 0.6692, 0.6649, 0.0141], ["N", 0.8368, 0.0016, 0.0135], ["N", 0.6743, 0.1694, 0.0137], ["N", 0.8365, 0.5027, 0.0133], ["N", 0.0063, 0.8384, 0.0143], ["N", 0.003, 0.3327, 0.0137], ["Ga", 0.1662, 0.6668, 0.0577], ["Ga", 0.3347, 0.0009, 0.0574], ["Ga", 0.1673, 0.1666, 0.0568], ["Ga", 0.3337, 0.4989, 0.0578], ["Ga", 0.5009, 0.8349, 0.0579], ["Ga", 0.5004, 0.3332, 0.057], ["Ga", 0.6666, 0.6657, 0.0574], ["Ga", 0.8343, 0.001, 0.057], ["Ga", 0.6681, 0.1672, 0.0569], ["Ga", 0.8334, 0.5002, 0.0569], ["Ga", 0.0007, 0.8343, 0.0575], ["Ga", 0.0002, 0.3328, 0.057], ["N", 0.0, 0.5, 0.0717], ["N", 0.1667, 0.8333, 0.0717], ["N", 0.0, 0.0, 0.0717], ["N", 0.1667, 0.3333, 0.0717], ["N", 0.3333, 0.6667, 0.0717], ["N", 0.3333, 0.1667, 0.0717], ["N", 0.5, 0.5, 0.0717], ["N", 0.6667, 0.8333, 0.0717], ["N", 0.5, 0.0, 0.0717], ["N", 0.6667, 0.3333, 0.0717], ["N", 0.8333, 0.6667, 0.0717], ["N", 0.8333, 0.1667, 0.0717], ["Ga", 0.0, 0.5, 0.1151], ["Ga", 0.1667, 0.8333, 0.1151], ["Ga", 0.0, 0.0, 0.1151], ["Ga", 0.1667, 0.3333, 0.1151], ["Ga", 0.3333, 0.6667, 0.1151], ["Ga", 0.3333, 0.1667, 0.1151], ["Ga", 0.5, 0.5, 0.1151], ["Ga", 0.6667, 0.8333, 0.1151], ["Ga", 0.5, 0.0, 0.1151], ["Ga", 0.6667, 0.3333, 0.1151], ["Ga", 0.8333, 0.6667, 0.1151], ["Ga", 0.8333, 0.1667, 0.1151], ["N", 0.1667, 0.6667, 0.1293], ["N", 0.3333, 1.0, 0.1293], ["N", 0.1667, 0.1667, 0.1293], ["N", 0.3333, 0.5, 0.1293], ["N", 0.5, 0.8333, 0.1293], ["N", 0.5, 0.3333, 0.1293], ["N", 0.6667, 0.6667, 0.1293], ["N", 0.8333, 1.0, 0.1293], ["N", 0.6667, 0.1667, 0.1293], ["N", 0.8333, 0.5, 0.1293], ["N", 0.0, 0.8333, 0.1293], ["N", 1.0, 0.3333, 0.1293], ["Ga", 0.1667, 0.6667, 0.1727], ["Ga", 0.3333, 1.0, 0.1727], ["Ga", 0.1667, 0.1667, 0.1727], ["Ga", 0.3333, 0.5, 0.1727], ["Ga", 0.5, 0.8333, 0.1727], ["Ga", 0.5, 0.3333, 0.1727], ["Ga", 0.6667, 0.6667, 0.1727], ["Ga", 0.8333, 1.0, 0.1727], ["Ga", 0.6667, 0.1667, 0.1727], ["Ga", 0.8333, 0.5, 0.1727], ["Ga", 0.0, 0.8333, 0.1727], ["Ga", 1.0, 0.3333, 0.1727], ["N", 0.0, 0.5, 0.1869], ["N", 0.1667, 0.8333, 0.1869], ["N", 0.0, 0.0, 0.1869], ["N", 0.1667, 0.3333, 0.1869], ["N", 0.3333, 0.6667, 0.1869], ["N", 0.3333, 0.1667, 0.1869], ["N", 0.5, 0.5, 0.1869], ["N", 0.6667, 0.8333, 0.1869], ["N", 0.5, 0.0, 0.1869], ["N", 0.6667, 0.3333, 0.1869], ["N", 0.8333, 0.6667, 0.1869], ["N", 0.8333, 0.1667, 0.1869], ["Ga", 0.0, 0.5, 0.2302], ["Ga", 0.1667, 0.8333, 0.2302], ["Ga", 0.0, 0.0, 0.2302], ["Ga", 0.1667, 0.3333, 0.2302], ["Ga", 0.3333, 0.6667, 0.2302], ["Ga", 0.3333, 0.1667, 0.2302], ["Ga", 0.5, 0.5, 0.2302], ["Ga", 0.6667, 0.8333, 0.2302], ["Ga", 0.5, 0.0, 0.2302], ["Ga", 0.6667, 0.3333, 0.2302], ["Ga", 0.8333, 0.6667, 0.2302], ["Ga", 0.8333, 0.1667, 0.2302], ["N", 0.1667, 0.6667, 0.2444], ["N", 0.3333, 1.0, 0.2444], ["N", 0.1667, 0.1667, 0.2444], ["N", 0.3333, 0.5, 0.2444], ["N", 0.5, 0.8333, 0.2444], ["N", 0.5, 0.3333, 0.2444], ["N", 0.6667, 0.6667, 0.2444], ["N", 0.8333, 1.0, 0.2444], ["N", 0.6667, 0.1667, 0.2444], ["N", 0.8333, 0.5, 0.2444], ["N", 0.0, 0.8333, 0.2444], ["N", 1.0, 0.3333, 0.2444], ["H", 0.3333, 1.0, 0.267], ["H", 0.1667, 0.1667, 0.267], ["H", 0.3333, 0.5, 0.267], ["H", 0.5, 0.8333, 0.267], ["H", 0.6667, 0.6667, 0.267], ["H", 0.6667, 0.1667, 0.267], ["H", 0.8333, 0.5, 0.267], ["H", 0.0, 0.8333, 0.267], ["H", 1.0, 0.3333, 0.267], ["O", 0.5032, 0.6797, 0.7176], ["Lu", 0.9532, 0.5513, 0.8729], ["O", 0.0042, 0.674, 0.7201], ["Lu", 0.6487, 0.4991, 0.6788], ["O", 0.1373, 0.2517, 0.8976], ["Lu", 0.1275, 0.6236, 0.6877], ["O", 0.6295, 0.9258, 0.7761], ["O", 0.6465, 0.4819, 0.7241], ["O", 0.99, 0.9866, 0.9577], ["O", 0.4873, 0.488, 0.9583], ["O", 0.503, 0.1532, 0.7146], ["O", 0.9963, 0.0022, 0.6643], ["Lu", 0.4513, 0.7938, 0.8125], ["O", 0.426, 0.2653, 0.8956], ["O", 0.32, 0.6572, 0.6643], ["O", 0.6163, 0.7889, 0.8992], ["Lu", 0.0905, 0.064, 0.8752], ["Lu", 0.4959, 0.8271, 0.6885], ["O", 0.8444, 0.1601, 0.9555], ["O", 0.8207, 0.8243, 0.7851], ["O", 0.0096, 0.4979, 0.9589], ["Lu", 0.8341, 0.4984, 0.7419], ["O", 0.0871, 0.4521, 0.8527], ["O", 0.0249, 0.1054, 0.7808], ["O", 0.3588, 0.4188, 0.8386], ["Lu", 0.2031, 0.2409, 0.807], ["O", 0.9298, 0.0087, 0.8434], ["O", 0.2031, 0.6641, 0.8064], ["Hf", 0.5229, 0.9055, 0.8808], ["O", 0.4192, 0.5027, 0.9004], ["O", 0.3251, 0.3149, 0.7158], ["O", 0.3898, 0.3221, 0.7836], ["O", 0.4983, 0.0081, 0.6636], ["Lu", 0.3248, 0.9968, 0.6902], ["Lu", 0.1815, 0.719, 0.7585], ["Hf", 0.6858, 0.1973, 0.6902], ["O", 0.1905, 0.8589, 0.9584], ["O", 0.3422, 0.1562, 0.9577], ["O", 0.8686, 0.3685, 0.907], ["Lu", 0.6932, 0.1865, 0.9276], ["O", 0.6766, 0.6287, 0.839], ["Hf", 0.1671, 0.1743, 0.6904], ["Lu", 0.032, 0.3326, 0.9273], ["O", 0.3411, 0.666, 0.9634], ["O", 0.6818, 0.3346, 0.9584], ["O", 0.8243, 0.6681, 0.661], ["O", 0.4827, 0.5049, 0.6611], ["Lu", 0.8323, 0.5125, 0.936], ["O", 0.4114, 0.9456, 0.8449], ["Lu", 0.3245, 0.3126, 0.9313], ["Lu", 0.0247, 0.3308, 0.7449], ["Lu", 0.3402, 0.4995, 0.6958], ["O", 0.1501, 0.9979, 0.715], ["O", 0.6551, 0.3244, 0.6619], ["Lu", 0.8226, 0.0314, 0.8061], ["O", 0.6562, 0.014, 0.7132], ["O", 0.7004, 0.4999, 0.785], ["O", 0.7221, 0.0462, 0.8993], ["Hf", 0.0436, 0.457, 0.8101], ["O", 0.8258, 0.3224, 0.7209], ["O", 0.0251, 0.6859, 0.9122], ["O", 0.7608, 0.5341, 0.8928], ["O", 0.3707, 0.8333, 0.9129], ["Lu", 0.7573, 0.8266, 0.8638], ["O", 0.8568, 0.2447, 0.8041], ["O", 0.1713, 0.5085, 0.7208], ["O", 0.0662, 0.8092, 0.7812], ["O", 0.1536, 0.8199, 0.6644], ["O", 0.1798, 0.3288, 0.6642], ["Lu", 0.8711, 0.6832, 0.811], ["O", 0.8401, 0.8499, 0.7217], ["Lu", 0.5218, 0.0138, 0.7519], ["O", 0.8719, 0.6971, 0.9593], ["O", 0.9138, 0.8979, 0.9009], ["Lu", 0.6471, 0.7625, 0.7542], ["Hf", 0.3641, 0.014, 0.9316], ["O", 0.8093, 0.1591, 0.6633], ["Lu", 0.704, 0.3161, 0.8076], ["O", 0.562, 0.3264, 0.8383], ["Hf", 0.277, 0.5041, 0.871], ["Lu", 0.8289, 0.0062, 0.6914], ["Lu", 0.5651, 0.4623, 0.8762], ["Lu", 0.2074, 0.8692, 0.8214], ["O", 0.0206, 0.7565, 0.8464], ["O", 0.2282, 0.0808, 0.8368], ["O", 0.1845, 0.5262, 0.9073], ["Lu", 0.8005, 0.9619, 0.9322], ["O", 0.3932, 0.697, 0.8581], ["O", 0.0091, 0.1642, 0.7162], ["O", 0.3004, 0.1433, 0.6627], ["O", 0.1447, 0.3809, 0.787], ["O", 0.5175, 0.0308, 0.9587], ["Lu", 0.0026, 0.9385, 0.7562], ["Hf", 0.0233, 0.8528, 0.932], ["Lu", 0.49, 0.6605, 0.936], ["O", 0.6683, 0.8483, 0.663], ["O", 0.6578, 0.8182, 0.9611], ["Lu", 0.4203, 0.1398, 0.8606], ["O", 0.5025, 0.6395, 0.7895], ["O", 0.884, 0.4952, 0.8263], ["Lu", 0.9759, 0.8146, 0.6899], ["O", 0.3576, 0.8939, 0.7819], ["O", 0.3339, 0.8401, 0.7194], ["O", 0.584, 0.2116, 0.7704], ["O", 0.9919, 0.5011, 0.7681], ["O", 0.196, 0.9898, 0.9059], ["Hf", 0.5234, 0.4921, 0.8084], ["O", 0.5112, 0.0855, 0.8977], ["Lu", 0.1911, 0.674, 0.9366], ["O", 0.9761, 0.4872, 0.6614], ["O", 0.6436, 0.9087, 0.84], ["O", 0.1722, 0.3292, 0.9591], ["Lu", 0.4816, 0.3013, 0.7437]]}, "definitions": "The barrier for holes is the channel's valence edge less the insulator's, and that for electrons is the insulator's conduction edge less the channel's. By our own rule, the glass's valence edge passes over one filled level for every 20 anions, which in oxides usually puts it 0.2 to 0.7 eV under the highest, and with nitrogen can put it further. Its conduction edge passes over up to as many empty levels that are spread over fewer than ten atoms.", "notes_on_the_results": {"known_limit": "Against 12 measured cases on GaN and SiC, ten of this method's conduction edges were within about 0.8 eV, as often high as low. MgO's was about 3 eV too low, and that of an oxide of Al and Ti 1.5 eV too high. So a change in the barrier for electrons between insulators was no better than predicting none. "}, "run_times": ["r²SCAN and HSE06 on the channel's crystal (4 atoms): 11 s on 16 vCPUs (Intel Xeon).", "melt, quench and vibrations of the glass with PET-MAD, 6 runs (104 atoms): 2,492 to 2,646 s each on 4 vCPUs (AMD EPYC).", "r²SCAN relaxation of the glass in the DFT code, 6 runs (104 atoms): 141 to 782 s each on 16 vCPUs (AMD EPYC, Intel Xeon).", "levels of the glass in the DFT code, once with HSE06 and twice with dielectric-dependent PBE0, 6 runs (104 atoms): 577 to 1,160 s each on 16 vCPUs (AMD EPYC, Intel Xeon).", "melt and quench of the insulator on the channel with PET-MAD, 10 runs (281 atoms): 1,081 to 1,818 s each on 16 vCPUs (AMD EPYC).", "r²SCAN relaxation of the stack in the DFT code, 10 runs (371 atoms): 365 to 853 s each on 16 vCPUs (AMD EPYC, Intel Xeon)."]}